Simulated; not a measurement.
{"formula": "V2WB6", "space_group": "P6/mmm", "property": "Bader charges", "method": {"name": "r²SCAN, with Bader's analysis of the density", "program": "our DFT code", "known_error": "In our tests on over 100 crystals, our DFT code's and VASP's mean charges of an element differed by 0.01 e in the median, and by about 0.3 e at most, in perchlorates, where our DFT code's match a calculation with all the electrons."}, "notes": ["A Bader charge is not an oxidation state: in a salt it's usually smaller, and in an alloy it also counts how the atoms share the space.", "Our own script averages the atoms' charges, and gives any maximum of the density on a bond between two like atoms of a non-metal or metalloid to those atoms.", "Electrons between the atoms, as in an electride, count as an atom's unless the density has a maximum there.", "The values leave out spin–orbit coupling."], "values": {"mean_charges_e": {"V": 1.3, "W": 1.16, "B": -0.63}, "mean_basin_volumes_Å3": {"V": 8.1, "W": 11.6, "B": 7.5}}, "structure": {"cell": {"a": 5.226, "c": 3.085}, "sites": [["V", "2c", "1/3", "2/3", 0], ["W", "1a", 0, 0, 0], ["B", "6k", 0.337, 0, 0.5]], "relaxed_in": "r²SCAN", "starting_structure": "a calculated one from the Alexandria database"}, "ground_state": {"method": "r²SCAN", "program": "our DFT code", "energy_above_hull_meV_per_atom": 91, "magnetic_order": "none"}, "run_times": {"this_property": ["Our DFT code, r²SCAN single point with Bader charges (9 atoms, 1,600 k-points): 22 s on 4 vCPUs (Intel Xeon)."]}}